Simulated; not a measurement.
{"formula": "Y2Zn6Ge3", "space_group": "P-62m", "property": "relaxed structure and formation energy", "method": {"name": "r²SCAN", "program": "dft", "known_error": "On alloys and other crystals with few anions or none in our tests, it missed measured formation enthalpies by 0.05 eV per atom and volumes by 1.5% on average. Its competing phases and elements may have used any of our builds. Put on one zero, their energies agreed within 0.13 meV per atom in nine of ten, but about one magnetic run in fifty ended in another state."}, "notes": ["A learned potential took the relaxation's first steps, and DFT finished it. No distortion of lower symmetry was looked for, except any that an order of spins or orbitals brings, so the crystal may be unstable against one.", "The hull is built from a list of measured and predicted phases of these elements, in the same method. Most of those were relaxed by a learned potential and then loosely by DFT, which in a few left the potential's cell as it was.", "In our tests the cohesive energies of 22 transition metals missed by 0.4 eV per atom on average, and a compound carries its elements' errors in proportion.", "The states at the Fermi level are averaged over about 0.1 eV.", "A label such as Zn1 counts that element's sites, in the structure's order.", "The formation energy is relative to hcp Y (ferromagnetic in r²SCAN, unlike the real metal; the moments lower that metal by about 40 meV per Y atom), hcp Zn and diamond Ge.", "Our list of phases has no other structure of this formula, so none was compared."], "values": {"formation_energy_eV_per_atom": -0.437, "energy_above_hull_meV_per_atom": 12, "cohesive_energy_eV_per_atom": 3.05, "band_gap_eV": 0.0, "states_at_fermi_level_per_eV_per_atom": 0.15, "unenhanced_sommerfeld_coefficient_mJ_per_K2_per_mol_of_atoms": 0.36, "density_g_per_cm3": 6.68, "volume_Å3_per_atom": 17.8, "magnetic_order": "none", "dimensions_of_bonding": 3, "is_polar": false, "nearest_neighbours_Å": {"Zn–Ge": 2.46, "Zn–Zn": 2.48, "Y–Ge": 3.07}, "neighbours": {"Y": "6 Ge at 3.07 Å and 9 Zn (3 at 3.19 and 6 at 3.36 Å)", "Zn1": "6 Zn (2 at 2.48 and 4 at 2.75 Å), 2 Ge at 2.48 Å and 2 Y at 3.19 Å", "Zn2": "3 Ge (1 at 2.46 and 2 at 2.62 Å), 4 Zn at 2.75 Å and 4 Y at 3.36 Å", "Ge": "5 Zn (1 at 2.46, 2 at 2.48 and 2 at 2.62 Å) and 4 Y at 3.07 Å"}, "shortest_distances_of_other_pairs_Å": {"Y–Y": 3.99, "Ge–Ge": 3.99}, "lowest_mixture_of_other_formulas": [{"formula": "Y4Zn5Ge6", "space_group": "Cmc2_1", "share_of_atoms": 0.517, "formation_energy_eV_per_atom": -0.639, "structure_is_from": "the Materials Project"}, {"formula": "Y2Zn17", "space_group": "R-3m", "share_of_atoms": 0.417, "formation_energy_eV_per_atom": -0.283, "structure_is_from": "the Materials Project"}, {"formula": "Ge", "share_of_atoms": 0.066}], "energy_above_that_mixture_meV_per_atom": 12}, "structure": {"cell": {"a": 7.529, "c": 3.988}, "sites": [["Y", "2c", "1/3", "2/3", 0], ["Zn", "3f", 0.1901, 0, 0], ["Zn", "3g", 0.7142, 0, 0.5], ["Ge", "3g", 0.3869, 0, 0.5]], "relaxed_in": "r²SCAN", "before_relaxation": {"source": "a calculated one from the Alexandria database", "space_group": "P-62m", "cell": {"a": 7.593, "c": 4.03}, "sites": [["Y", "2c", "1/3", "2/3", 0], ["Zn", "3f", 0.1913, 0, 0], ["Zn", "3g", 0.7163, 0, 0.5], ["Ge", "3g", 0.3897, 0, 0.5]]}}, "notes_on_the_results": {"notes": ["The relaxed crystal is itself among the listed phases, one built by analogy with a form of Gd₂Zn₆Ge₃.", "No lower state came from starting with parallel spins.", "Its electrons could fill whole bands, but these overlap the next by at least 1.30 eV."]}, "run_times": {"relaxation_and_ground_state": ["The learned potential PET-MAD, first guess at the structure, which DFT may not use (11 atoms): 12 s on 4 vCPUs (Intel Xeon).", "r²SCAN single point, 5 runs (11 atoms): from 9 s (225 k-points, light settings) to 20 s (637 k-points) on 4 vCPUs (AMD EPYC), summing to 78 s.", "r²SCAN relaxation (11 atoms, 250 k-points, 5 steps): 11 s on 16 vCPUs (AMD EPYC).", "r²SCAN single point with band energies (11 atoms, 270 k-points, bands at 128 k-points): 14 s on 16 vCPUs (AMD EPYC).", "Together these used 13 vCPU-minutes."]}}